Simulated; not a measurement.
{"formula": "Y2GaSi2", "space_group": "P4/mbm", "property": "Bader charges", "method": {"name": "r²SCAN, with Bader's analysis of the density", "program": "our DFT code", "known_error": "In our tests on over 100 crystals, our DFT code's and VASP's mean charges of an element differed by 0.01 e in the median, and by about 0.3 e at most, in perchlorates, where our DFT code's match a calculation with all the electrons."}, "notes": ["A Bader charge is not an oxidation state: in a salt it's usually smaller, and in an alloy it also counts how the atoms share the space.", "Our own script averages the atoms' charges, and gives any maximum of the density on a bond between two like atoms of a non-metal or metalloid to those atoms.", "Electrons between the atoms, as in an electride, count as an atom's unless the density has a maximum there."], "caution": "The crystal's structure or ground state is in some doubt; see the notes after the results.", "values": {"mean_charges_e": {"Y": 1.56, "Ga": -0.49, "Si": -1.32}, "mean_basin_volumes_Å3": {"Y": 16.0, "Ga": 23.1, "Si": 23.8}}, "structure": {"cell": {"a": 6.971, "c": 4.229}, "sites": [["Y", "4g", 0.1801, 0.6801, 0], ["Ga", "2b", 0, 0, 0.5], ["Si", "4h", 0.3808, 0.8808, 0.5]], "relaxed_in": "r²SCAN", "starting_structure": "a calculated one from the Alexandria database"}, "ground_state": {"method": "r²SCAN", "program": "our DFT code", "energy_above_hull_meV_per_atom": 66, "magnetic_order": "none"}, "notes_on_the_results": {"notes": ["The remaining notes are on the crystal's structure and ground state.", "Another structure of this formula, one built by analogy with a form of Y₂AlSi₂, in space group Immm, lies 16 meV per atom below the crystal."]}, "run_times": {"this_property": ["Our DFT code, r²SCAN single point with Bader charges (10 atoms, 400 k-points): 18 s on 4 vCPUs (AMD EPYC)."]}}